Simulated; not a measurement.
{"material": "amorphous SiO₂/largely crystalline HfO₂ with an oxide layer of 75% Ti and 25% W", "family": "dipole layers between amorphous silica and largely crystalline hafnia", "design": {"dopant": "W", "codopant": "Ti", "share": 75}, "added_cations_1e14_per_cm2": {"Ti": 5.44, "W": 1.81}, "method": "Learned potentials made this structure. NEP89 quenched the two films, and PET-MAD relaxed them, and then, with every mass set to 25 u, melted the middle of the stack at 5000 K, held it at 3200 K for 4.5 ps, cooled it to 1400 K in 9 ps and then to 100 K, and relaxed it. r²SCAN at 500 eV (PAW, Γ point, dipole correction) then relaxed it for up to 12 steps, towards 0.12 eV/Å. Atoms tagged 0 stayed where the potentials put them, and those tagged 2 moved as one body. The undoped stacks' and crystalline oxides' values were calculated beforehand in the DFT code, with the same PAW files. A threshold shift is the vacuum step of a blank, which is the same stack with a layer of HfO₂, less this stack's.", "check_against_measurements": "This method missed its check: for six elements, differences between mean shifts were 0.32 V off, where 0.25 was allowed and predicting no change gives 0.44. That supports a large change's direction, and not its size. The other quantities are unchecked. Measured with Ti alone, in other stacks: about +0.25 V for 1 nm of its oxide (Maeng et al., Applied Physics Letters 96, 082905, 2010). No measured shift was compared for W.", "limits": "There is no silicon channel, gate metal or fixed charge, and the layer was put at the interface by hand. The potentials have no explicit long-range electrostatics. PET-MAD's energies favour large dipoles more than r²SCAN's do, so it probably exaggerates differences between layers. The slab's free faces can set its gap. The melt's height is fixed by an assumed volume for each oxide, which the added thickness mostly repeats.", "note": "This is one small glass. Its step scatters from glass to glass by 0.6 to 1.2 V, depending on the layer, so only the mean of many is a prediction. A state's shares are as the DFT code divides it among the atoms, and another division would give other shares.", "zero_of_the_shifts": "The blank only adds HfO₂ to HfO₂, which should shift nothing, yet its vacuum step lies 0.26 ± 0.05 V from that of the stack with no layer, for an unknown cause. So the zero of these shifts is unsure by about that much, and those from the blank were mostly more negative than the measured ones. This layer's mean shift is negative from the blank and positive from the stack with no layer, so the calculation doesn't show which way it moves a threshold.", "threshold_shift_of_all_cells_V": {"mean": -0.244, "standard_error": 0.078, "cells": 125, "mean_from_the_stack_with_no_layer": 0.011}, "r2SCAN": {"vacuum_step_hafnia_less_silica_eV": -1.037, "slab_gap_eV": 2.771, "highest_filled_state_shares": {"O": 0.95, "Si": 0.0, "Hf": 0.05, "Ti": 0.0, "W": 0.0}, "lowest_empty_state_shares": {"O": 0.19, "Si": 0.01, "Hf": 0.01, "Ti": 0.78, "W": 0.01}, "threshold_shift_V": -0.522, "largest_force_left_eV_per_angstrom": 0.091, "dopants": {"Ti": {"effective_coordination_number": 4.52, "oxygen_bond_angstrom": 1.886, "share_of_its_oxygens_on_Si": 0.32, "share_of_its_oxygens_on_Hf": 0.5}, "W": {"effective_coordination_number": 4.29, "oxygen_bond_angstrom": 1.805, "share_of_its_oxygens_on_Si": 0.12, "share_of_its_oxygens_on_Hf": 0.62}}, "Si_O_Si_bridges": 44, "oxygens_on_one_Si": 8, "O_O_bonds": 0}, "structure_from_the_learned_potentials": {"cell_angstrom": [10.5, 10.5, 29.0], "elements": "O O Si O O O O Si Si O O Si O O O Si O O Si Si Si O O Si O O O Si O O Si Si O O O O O Si Si O O O Si Si O O Si O O Si O O O O O O O O O Si O Si Si O O O O Si Si O O Si O Hf O Hf O Hf Hf O O Hf Hf O O O O Hf O O O O O O O Hf O Hf O Hf O Hf O O Hf O O Hf O O O Hf O Hf O O O O O Hf O O O Hf O O O O Hf Hf O Hf Hf Hf O O O Hf O O O O O Hf O O Ti O O O O O O O Ti O Ti Ti O W O W Ti O O O O O O Ti", "tags": "01110100010100111001001000001100110001001010111011101010000110101111011111221112112122221122211211111212211122222222111112111212122112122221122211111111111111111111111111", "positions_angstrom": [[2.293, 9.936, 7.041], [7.621, 0.543, 9.978], [6.073, 7.606, 11.985], [2.975, 5.829, 10.467], [10.026, 10.475, 7.246], [9.468, 5.817, 11.962], [7.614, 9.796, 5.937], [3.198, 8.731, 6.447], [0.568, 2.601, 8.514], [3.26, 2.049, 13.013], [9.346, 1.275, 5.149], [3.625, 9.987, 11.069], [1.461, 1.271, 8.522], [9.196, 4.045, 5.281], [5.688, 2.579, 11.843], [6.782, 5.978, 9.543], [7.333, 7.042, 12.944], [6.15, 9.936, 8.093], [1.002, 10.329, 7.941], [6.923, 3.556, 11.474], [3.392, 6.002, 7.323], [3.493, 7.612, 7.6], [7.226, 4.512, 12.738], [0.441, 7.893, 5.646], [5.853, 1.203, 6.131], [0.282, 7.858, 7.288], [1.754, 5.787, 7.389], [6.083, 5.442, 6.588], [8.351, 6.247, 9.627], [4.872, 0.17, 10.254], [0.398, 6.431, 8.098], [9.341, 2.633, 6.07], [6.521, 4.503, 10.2], [3.538, 3.339, 10.666], [2.081, 8.043, 5.374], [0.166, 2.857, 6.972], [4.703, 9.292, 5.965], [2.93, 4.422, 9.64], [6.062, 10.117, 6.476], [10.09, 9.16, 5.065], [4.322, 4.381, 13.074], [6.029, 2.026, 8.592], [3.253, 7.054, 11.504], [9.2, 10.286, 5.841], [0.692, 9.5, 9.325], [1.466, 3.809, 9.19], [0.783, 10.134, 10.814], [9.614, 5.577, 7.503], [9.982, 0.584, 11.162], [4.153, 3.029, 12.121], [9.682, 2.354, 9.299], [6.267, 6.156, 8.031], [4.633, 7.045, 12.408], [4.55, 5.86, 6.122], [2.25, 0.349, 10.861], [10.116, 6.56, 5.135], [7.469, 5.895, 5.815], [5.995, 3.833, 6.592], [8.076, 2.392, 7.05], [6.134, 0.536, 9.293], [3.349, 8.43, 10.619], [9.087, 5.544, 5.926], [8.87, 1.504, 10.4], [3.85, 4.76, 8.293], [9.01, 8.276, 11.203], [2.121, 6.953, 12.65], [6.136, 7.158, 10.434], [9.452, 6.812, 10.648], [6.465, 2.39, 7.074], [8.237, 2.648, 11.339], [0.299, 6.656, 9.704], [8.29, 5.663, 13.097], [6.602, 4.497, 20.356], [8.143, 0.617, 19.9], [4.802, 0.505, 21.925], [8.294, 1.767, 23.504], [1.075, 7.587, 19.224], [1.473, 5.663, 19.763], [6.256, 2.924, 17.709], [6.54, 2.918, 23.933], [8.357, 9.961, 18.182], [6.834, 8.429, 18.312], [10.04, 4.353, 22.402], [4.929, 4.244, 18.166], [4.801, 5.755, 21.92], [10.047, 0.477, 23.878], [1.29, 0.51, 21.921], [4.796, 7.015, 23.501], [8.649, 7.468, 19.22], [9.543, 1.912, 19.412], [10.049, 8.168, 23.931], [8.297, 8.483, 22.118], [4.798, 8.482, 22.113], [6.595, 9.718, 20.25], [1.926, 5.189, 17.813], [4.794, 1.767, 23.504], [6.509, 1.774, 19.471], [4.813, 5.408, 19.72], [2.09, 1.147, 15.553], [9.699, 2.579, 17.459], [4.804, 1.312, 17.684], [1.291, 1.768, 23.503], [4.623, 0.432, 14.958], [1.291, 3.234, 22.112], [1.293, 7.018, 23.498], [3.132, 1.698, 19.882], [3.009, 9.349, 16.774], [8.174, 5.479, 19.565], [6.55, 0.477, 23.876], [4.794, 3.229, 22.109], [3.043, 5.725, 23.864], [10.046, 9.605, 22.405], [8.289, 5.761, 21.921], [3.042, 4.348, 22.399], [8.291, 3.234, 22.114], [1.285, 5.758, 21.918], [7.647, 7.583, 16.678], [1.254, 10.166, 18.342], [6.299, 6.654, 19.053], [10.06, 8.757, 18.643], [3.446, 6.836, 19.316], [3.044, 8.165, 23.93], [4.863, 9.279, 18.451], [4.742, 0.581, 19.757], [10.097, 4.89, 20.119], [6.544, 5.725, 23.877], [9.981, 9.953, 20.289], [6.544, 8.167, 23.935], [2.863, 8.613, 18.707], [6.549, 9.6, 22.407], [8.302, 0.51, 21.923], [1.237, 1.225, 19.668], [9.26, 7.115, 15.761], [6.542, 4.352, 22.404], [1.045, 2.494, 18.196], [10.041, 2.919, 23.931], [3.044, 0.476, 23.872], [8.295, 7.015, 23.505], [3.043, 2.917, 23.929], [3.134, 9.699, 20.302], [6.473, 9.801, 16.566], [1.296, 8.485, 22.107], [10.04, 5.726, 23.874], [3.047, 9.601, 22.404], [5.541, 3.42, 15.701], [1.712, 9.464, 14.505], [4.713, 10.323, 16.664], [10.34, 8.711, 16.599], [0.786, 9.082, 12.038], [0.964, 6.533, 15.087], [4.961, 6.15, 15.281], [6.544, 9.138, 12.237], [3.815, 9.929, 12.663], [8.081, 3.991, 18.086], [8.299, 8.968, 12.837], [0.084, 3.674, 15.912], [3.143, 0.498, 14.01], [8.198, 0.114, 16.114], [10.017, 0.786, 16.454], [4.432, 4.575, 14.919], [10.083, 5.919, 17.176], [1.036, 5.14, 16.262], [1.014, 8.095, 13.531], [8.757, 5.537, 14.595], [2.996, 4.517, 20.341], [7.744, 1.799, 16.615], [2.715, 4.433, 15.466], [9.623, 8.006, 13.873], [8.241, 10.17, 14.323], [1.267, 10.286, 16.253]]}, "structure_after_r2SCAN": {"cell_angstrom": [10.5, 10.5, 29.0], "elements": "O O Si O O O O Si Si O O Si O O O Si O O Si Si Si O O Si O O O Si O O Si Si O O O O O Si Si O O O Si Si O O Si O O Si O O O O O O O O O Si O Si Si O O O O Si Si O O Si O Hf O Hf O Hf Hf O O Hf Hf O O O O Hf O O O O O O O Hf O Hf O Hf O Hf O O Hf O O Hf O O O Hf O Hf O O O O O Hf O O O Hf O O O O Hf Hf O Hf Hf Hf O O O Hf O O O O O Hf O O Ti O O O O O O O Ti O Ti Ti O W O W Ti O O O O O O Ti", "tags": "01110100010100111001001000001100110001001010111011101010000110101111011111221112112122221122211211111212211122222222111112111212122112122221122211111111111111111111111111", "positions_angstrom": [[2.293, 9.936, 7.041], [7.671, 0.562, 9.956], [6.137, 7.596, 12.021], [3.048, 5.804, 10.458], [10.026, 10.475, 7.246], [9.46, 5.765, 11.892], [7.614, 9.796, 5.937], [3.198, 8.731, 6.447], [0.568, 2.601, 8.514], [3.409, 1.993, 12.96], [9.346, 1.275, 5.149], [3.692, 9.954, 11.034], [1.461, 1.271, 8.522], [9.196, 4.045, 5.281], [5.778, 2.547, 11.736], [6.837, 6.009, 9.532], [7.404, 7.012, 12.967], [6.15, 9.936, 8.093], [1.002, 10.329, 7.941], [7.011, 3.555, 11.464], [3.392, 6.002, 7.323], [3.493, 7.612, 7.6], [7.261, 4.48, 12.769], [0.441, 7.893, 5.646], [5.853, 1.203, 6.131], [0.282, 7.858, 7.288], [1.754, 5.787, 7.389], [6.083, 5.442, 6.588], [8.389, 6.366, 9.559], [4.942, 0.154, 10.26], [0.398, 6.431, 8.098], [9.341, 2.633, 6.07], [6.661, 4.522, 10.191], [3.576, 3.301, 10.625], [2.081, 8.043, 5.374], [0.166, 2.857, 6.972], [4.703, 9.292, 5.965], [2.946, 4.401, 9.634], [6.062, 10.117, 6.476], [10.09, 9.16, 5.065], [4.455, 4.348, 12.979], [6.029, 2.026, 8.592], [3.323, 7.048, 11.463], [9.2, 10.286, 5.841], [0.73, 9.494, 9.325], [1.475, 3.8, 9.195], [0.855, 10.158, 10.802], [9.614, 5.577, 7.503], [10.067, 0.622, 11.119], [4.252, 2.994, 12.047], [9.674, 2.382, 9.276], [6.267, 6.156, 8.031], [4.675, 7.064, 12.417], [4.55, 5.86, 6.122], [2.336, 0.34, 10.825], [10.116, 6.56, 5.135], [7.469, 5.895, 5.815], [5.995, 3.833, 6.592], [8.076, 2.392, 7.05], [6.177, 0.542, 9.288], [3.406, 8.408, 10.557], [9.087, 5.544, 5.926], [8.918, 1.514, 10.397], [3.85, 4.76, 8.293], [9.116, 8.279, 11.223], [2.144, 6.95, 12.556], [6.184, 7.151, 10.467], [9.495, 6.815, 10.63], [6.465, 2.39, 7.074], [8.327, 2.646, 11.372], [0.346, 6.636, 9.704], [8.352, 5.626, 13.093], [6.962, 4.477, 20.261], [8.487, 0.612, 19.816], [5.167, 0.499, 21.834], [8.659, 1.761, 23.413], [1.414, 7.569, 19.116], [1.834, 5.653, 19.68], [6.596, 2.918, 17.606], [6.905, 2.912, 23.842], [8.685, 9.952, 18.096], [7.15, 8.426, 18.257], [10.405, 4.346, 22.311], [5.304, 4.268, 18.043], [5.166, 5.748, 21.829], [10.412, 0.47, 23.787], [1.655, 0.504, 21.83], [5.161, 7.008, 23.41], [8.992, 7.46, 19.15], [9.884, 1.901, 19.336], [10.414, 8.161, 23.84], [8.662, 8.477, 22.027], [5.164, 8.475, 22.022], [6.949, 9.709, 20.163], [2.249, 5.209, 17.728], [5.16, 1.761, 23.413], [6.855, 1.757, 19.366], [5.17, 5.392, 19.632], [2.344, 1.12, 15.5], [10.044, 2.585, 17.398], [5.149, 1.293, 17.581], [1.656, 1.761, 23.412], [4.89, 0.418, 14.85], [1.656, 3.228, 22.02], [1.658, 7.012, 23.407], [3.478, 1.661, 19.785], [3.346, 9.333, 16.687], [8.532, 5.468, 19.494], [6.915, 0.47, 23.785], [5.159, 3.222, 22.018], [3.408, 5.719, 23.772], [10.412, 9.598, 22.314], [8.654, 5.754, 21.83], [3.407, 4.342, 22.308], [8.656, 3.227, 22.022], [1.65, 5.752, 21.827], [7.904, 7.532, 16.627], [1.584, 10.14, 18.251], [6.646, 6.659, 19.013], [10.394, 8.739, 18.572], [3.795, 6.823, 19.243], [3.409, 8.159, 23.838], [5.201, 9.276, 18.362], [5.09, 0.565, 19.657], [10.453, 4.872, 20.038], [6.91, 5.719, 23.786], [10.334, 9.944, 20.2], [6.909, 8.16, 23.844], [3.208, 8.586, 18.622], [6.914, 9.594, 22.316], [8.667, 0.503, 21.832], [1.582, 1.2, 19.588], [9.499, 7.026, 15.731], [6.908, 4.346, 22.313], [1.391, 2.503, 18.139], [10.406, 2.912, 23.84], [3.409, 0.469, 23.78], [8.66, 7.008, 23.414], [3.408, 2.91, 23.838], [3.482, 9.672, 20.21], [6.81, 9.795, 16.467], [1.661, 8.478, 22.016], [10.405, 5.72, 23.782], [3.412, 9.594, 22.313], [5.838, 3.348, 15.579], [1.939, 9.432, 14.474], [5.048, 10.31, 16.553], [10.594, 8.678, 16.512], [0.858, 9.157, 12.062], [1.213, 6.506, 15.019], [5.333, 6.086, 15.135], [6.651, 9.116, 12.283], [3.914, 9.843, 12.614], [8.422, 3.961, 18.006], [8.414, 8.931, 12.854], [0.426, 3.632, 15.814], [3.354, 0.458, 13.975], [8.527, 0.117, 16.059], [10.337, 0.769, 16.427], [4.743, 4.525, 14.813], [10.359, 5.83, 17.122], [1.345, 5.117, 16.188], [1.138, 8.11, 13.505], [8.906, 5.483, 14.562], [3.358, 4.503, 20.246], [8.082, 1.802, 16.52], [3.048, 4.439, 15.424], [9.766, 7.925, 13.847], [8.527, 10.18, 14.249], [1.548, 10.239, 16.21]]}, "run_times": ["melt and quench of 2 cells with the learned potential PET-MAD, 64 runs (170 atoms): 3,708 to 6,446 s each on 4 vCPUs (AMD EPYC).", "r²SCAN relaxation, 128 runs (170 atoms): 111 to 1,023 s each on 16 vCPUs (AMD EPYC, Intel Xeon).", "HSE06 single point, 4 runs (170 atoms): 633 to 946 s each on 16 vCPUs (AMD EPYC, Intel Xeon)."]}